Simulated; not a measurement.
{"formula": "Rb2BiPuS4", "space_group": "P2/m", "property": "Bader charges", "method": {"name": "r²SCAN+rVV10, with Bader's analysis of the density", "program": "our DFT code", "known_error": "In our tests on over 100 crystals, our DFT code's and VASP's mean charges of an element differed by 0.01 e in the median, and by about 0.3 e at most, in perchlorates, where our DFT code's match a calculation with all the electrons."}, "notes": ["Sites are numbered by element in the order of the structure's list, and are given only where an element's atoms differ by 0.05 e or more.", "A Bader charge is not an oxidation state: in a salt it's usually smaller, and in an alloy it also counts how the atoms share the space.", "Our own script averages the atoms' charges, and gives any maximum of the density on a bond between two like atoms of a non-metal or metalloid to those atoms.", "The values leave out spin–orbit coupling.", "The remaining notes are on the crystal's structure and ground state.", "A partly filled 5f shell has several states in r²SCAN, and a calculation can end in one that is up to 0.1 eV per atom above the lowest, with another gap and another ranking of the magnetic orders.", "r²SCAN puts the filled 5f levels of plutonium too high and the empty ones too low, so the real gap may be much wider than r²SCAN's.", "The ground state's two gaps alone don't show whether spin–orbit coupling has inverted the bands.", "With spin–orbit coupling a gap in r²SCAN+rVV10 is usually too narrow, unless the bands are inverted, so it needn't be nearer the real one than the gap without.", "r²SCAN+rVV10 can choose the wrong magnetic order, or give one to a crystal that really has none."], "caution": "The crystal's structure or ground state is in some doubt; see the notes after the results.", "values": {"mean_charges_e": {"Rb": 0.8, "Bi": 1.37, "Pu": 1.83, "S": -1.2}, "charges_of_unlike_sites_e": {"S1": -1.16, "S2": -1.24}, "mean_basin_volumes_Å3": {"Rb": 27.6, "Bi": 22.5, "Pu": 20.9, "S": 32.1}}, "structure": {"cell": {"a": 7.19, "b": 4.166, "c": 7.957, "beta": 107.49}, "sites": [["Rb", "1a", 0, 0, 0], ["Rb", "1e", 0.5, 0.5, 0], ["Bi", "1f", 0, 0.5, 0.5], ["Pu", "1g", 0.5, 0, 0.5], ["S", "2m", 0.2366, 0, 0.7004], ["S", "2n", 0.2709, 0.5, 0.3023]], "relaxed_in": "r²SCAN+rVV10", "starting_structure": "a calculated one from the Alexandria database"}, "ground_state": {"method": "r²SCAN+rVV10", "program": "our DFT code", "energy_above_hull_meV_per_atom": 0, "magnetic_order": "antiferromagnetic"}, "notes_on_the_results": {"notes": ["The remaining notes are on the crystal's structure and ground state.", "The ground state's moments on plutonium are the spins alone, without the orbital moments that spin–orbit coupling brings. The real moments on plutonium, and their order, may be quite different, or they may vanish."]}, "run_times": {"this_property": ["Our DFT code, r²SCAN+rVV10 single point with Bader charges (16 atoms, 105 k-points, spin-polarised): 72 s on 16 vCPUs (Intel Xeon)."]}}